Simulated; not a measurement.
{"formula": "BaPtSn2Ge", "space_group": "I4mm", "property": "plasma frequency and Fermi velocity", "method": {"name": "r²SCAN", "program": "The DFT code and BoltzTraP2 26.3.1", "known_error": "In our tests on 28 metals, its plasma frequencies missed the measured ones by 13% in the median and were mostly too high, most of all in the magnets Fe and FeSn, at 1.7 and 2.6 times the measured."}, "notes": ["BoltzTraP2 interpolated the bands from 2616 irreducible k-points. The sums over the Fermi surface are at 300 K, without spin–orbit coupling. The plasma frequency is Drude's, unscreened. All electrons are taken to have one mean free path λ, which isn't calculated. Correlations that make electrons heavier are left out."], "values": {"plasma_frequency_eV": 3.83, "rms_fermi_velocity_1e5_m_per_s": 6.91, "resistivity_times_mean_free_path_1e-16_ohm_m2": 24.4, "lowest_plasma_frequency_eV": 3.54, "highest_plasma_frequency_eV": 3.96, "resistivity_times_mean_free_path_along_best_axis_1e-16_ohm_m2": 23.5, "resistivity_times_mean_free_path_along_worst_axis_1e-16_ohm_m2": 26.3}, "structure": {"cell": {"a": 4.81, "c": 10.888}, "sites": [["Ba", "2a", 0, 0, 0], ["Pt", "2a", 0, 0, 0.3568], ["Sn", "4b", 0, 0.5, 0.2434], ["Ge", "2a", 0, 0, 0.5838]], "relaxed_in": "r²SCAN", "starting_structure": "a calculated one from the Open Quantum Materials Database"}, "ground_state": {"method": "r²SCAN", "program": "dft", "energy_above_hull_meV_per_atom": 1, "magnetic_order": "none"}, "notes_on_the_results": {"notes": ["The plasma frequency is 3.96 eV in the ab plane and 3.54 along c, with a root mean square of 3.83. On their own k-mesh, these sums have 0.30 states per eV and atom at the Fermi level.", "The resistivity times λ is 23.5 × 10⁻¹⁶ Ω m² in the ab plane and 26.3 along c, with a harmonic mean of 24.4."]}, "run_times": {"this_property": ["r²SCAN single point with band energies, 6 runs (5 atoms, 400 k-points): from 14 s (bands at 66 k-points) to 41 s (bands at 320 k-points) on 4 vCPUs (AMD EPYC), summing to 3.0 min.", "r²SCAN single point with band energies, 3 runs (5 atoms, 400 k-points): from 12 s (bands at 380 k-points) to 41 s (bands at 2,616 k-points) on 16 vCPUs (AMD EPYC), summing to 76 s.", "BoltzTraP2, band interpolation and Boltzmann transport, 5 runs (5 atoms, 3 bands): from 8 s (66 irreducible k-points) to 50 s (2,616 irreducible k-points) on 4 vCPUs (Intel Xeon), summing to 88 s.", "Together these used 38 vCPU-minutes."]}}